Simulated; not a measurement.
{"formula": "CeRuAl", "space_group": "Pnma", "property": "Mössbauer parameters", "of": {"nucleus": "99Ru"}, "method": {"name": "r²SCAN", "program": "dft", "known_error": "In our tests its isomer shifts missed 11 measured ones by 0.06 mm/s on average, of a range of 1.9."}, "notes": ["The parameters are for atoms at rest. Velocities are for the γ ray of 89.4 keV. The coupling is eQVzz, for the excited level's tabulated quadrupole moment Q of +231 mb (Stone, IAEA, INDC(NDS)-0833, 2021). A site's number counts its element's sites in the structure's order.", "The isomer shift is against Ru metal, from the density at the nucleus by a straight line that is fitted to the measured shifts of 11 sites. Four of those are complex ions, which we calculated in salts of our own choice. We haven't compared this nucleus's calculated couplings with measured ones.", "Spin–orbit coupling is left out, which can move the gradients at and beside Ce. In our tests it moved some heavy elements' by next to nothing, and Bi's in Bi₂Se₃ by over half.", "Where the asymmetry is near 1, the signs and Vzz's axis say little.", "The remaining notes are on the crystal's structure and ground state.", "r²SCAN leaves the 4f electron of trivalent Ce at the Fermi level, which can make an insulator a metal. A partly filled 4f shell has several states in r²SCAN, and a calculation can end in one that is up to 0.1 eV per atom above the lowest."], "values": {"sites": {"Ru1": {"isomer_shift_mm_per_s": 0.01, "quadrupole_coupling_mm_per_s": 1.42, "Vzz_1e21_V_per_m2": 18.4, "asymmetry": 0.66, "Vzz_axis": "towards a neighbouring Ce"}, "Ru2": {"isomer_shift_mm_per_s": 0.11, "quadrupole_coupling_mm_per_s": 1.46, "Vzz_1e21_V_per_m2": 18.9, "asymmetry": 0.83, "Vzz_axis": "along b"}}, "mean_isomer_shift_mm_per_s": 0.06}, "structure": {"cell": {"a": 7.457, "b": 4.014, "c": 15.554}, "sites": [["Ce", "4c", 0.0553, 0.25, 0.2177], ["Ce", "4c", 0.1744, 0.25, 0.4383], ["Ru", "4c", 0.2275, 0.25, 0.0696], ["Ru", "4c", 0.2716, 0.25, 0.828], ["Al", "4c", 0.1305, 0.25, 0.6537], ["Al", "4c", 0.4978, 0.25, 0.5619]], "relaxed_in": "r²SCAN", "starting_structure": "a calculated one from the Materials Project"}, "ground_state": {"method": "r²SCAN", "program": "dft", "energy_above_hull_meV_per_atom": 43, "magnetic_order": "none"}, "notes_on_the_results": {"notes": ["By Löwdin's projections, Ru1's d orbitals hold 7.53 electrons, and dxy + dx²−y² − (dxz + dyz)/2 − dz² is 0.00, with z along the axis of Vzz; Ru2's d orbitals hold 7.44 electrons, and dxy + dx²−y² − (dxz + dyz)/2 − dz² is −0.02, with z along the axis of Vzz. These counts move charge from anions to cations, so they compare only between sites with like neighbours, and to about 0.03 electron. A positive imbalance makes Vzz more positive, but uneven p orbitals, which aren't counted, often outweigh it.", "The remaining notes are on the crystal's structure and ground state.", "The crystal lies 43 meV per atom above another structure of this formula, one built by analogy with a form of CePtAl, in space group Pnma too but with its atoms arranged differently."]}, "run_times": {"this_property": ["r²SCAN single point with electric field gradients, 2 runs (24 atoms): 2.0 min (216 k-points) and 3.7 min (396 k-points) on 16 vCPUs (AMD EPYC).", "r²SCAN single point (24 atoms, 216 k-points): 2.2 min on 16 vCPUs (AMD EPYC).", "Together these used 2.1 vCPU-hours."]}}